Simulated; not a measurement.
{"formula": "Ho3NSe3", "space_group": "C2/c", "property": "electric field gradients and quadrupole couplings", "method": {"name": "r²SCAN", "program": "our DFT code", "known_error": "In our tests on 74 crystals, 83 quadrupole couplings of various elements lay typically 10% from the measured ones, and within 25% four times in five, though small ones can be far off."}, "notes": ["The gradients are for atoms at rest. Vzz is the tensor's principal value of largest size. A coupling is the size of eQVzz/h, for the isotope's tabulated quadrupole moment Q (Stone, IAEA, INDC(NDS)-0833, 2021). A site's number counts its element's sites in the structure's order.", "Any hyperfine field from the 4f moments of Ho is left out.", "The remaining notes are on the crystal's structure and ground state.", "Ho is calculated as trivalent, with its 4f electrons held in the core, so their moment and levels are left out. Its PAW file is pslibrary's, regenerated with an added f projector that was set by agreement with VASP.", "The gap in r²SCAN is typically 20 to 30% too narrow, by our tests."], "caution": "Some of these results are doubtful; see the notes after them.", "values": {"sites": {"Ho1": {"Vzz_1e21_V_per_m2": null}, "Ho2": {"Vzz_1e21_V_per_m2": null}, "Ho3": {"Vzz_1e21_V_per_m2": null}, "N": {"Vzz_1e21_V_per_m2": 0.73, "asymmetry": 0.92, "Vzz_axis": "at 60° to its shortest bond (to Ho)", "isotope": "14N", "quadrupole_coupling_size_MHz": 0.359, "highest_NQR_line_MHz": 0.352}, "Se1": {"Vzz_1e21_V_per_m2": -4.99, "asymmetry": 0.44}, "Se2": {"Vzz_1e21_V_per_m2": 6.1, "asymmetry": 0.75}, "Se3": {"Vzz_1e21_V_per_m2": -4.98, "asymmetry": 0.23}}}, "structure": {"cell": {"a": 11.512, "b": 10.091, "c": 12.498, "beta": 112.93}, "sites": [["Ho", "8f", 0.0747, 0.1378, 0.1229], ["Ho", "8f", 0.1809, 0.159, 0.8828], ["Ho", "8f", 0.1807, 0.428, 0.3871], ["N", "8f", 0.2426, 0.1328, 0.0761], ["Se", "8f", 0.0722, 0.1451, 0.627], ["Se", "8f", 0.0802, 0.414, 0.1409], ["Se", "8f", 0.1739, 0.1327, 0.3721]], "relaxed_in": "r²SCAN", "starting_structure": "a calculated one from the Materials Project"}, "ground_state": {"method": "r²SCAN", "program": "our DFT code", "energy_above_hull_meV_per_atom": 0, "magnetic_order_without_4f_moments": "none"}, "notes_on_the_results": {"notes": ["In 10²¹ V/m², Vzz comes out as −20.4 (asymmetry 0.77) at Ho1, +20.4 (asymmetry 0.33) at Ho2 and −21.1 (asymmetry 0.56) at Ho3. That isn't given as a value, since the 4f electrons are frozen as a round shell, which leaves out their own gradient.", "By Löwdin's projections, N's p orbital along the axis of Vzz holds 1.41 electrons, and the two across it 1.41 each on average. These counts move charge from anions to cations, so they compare only between sites with like neighbours, and to about 0.03 electron. In our tests an imbalance of under 0.2 electron followed the gradient poorly.", "Where the asymmetry is near 1, Vzz's sign and axis say little.", "The remaining notes are on the crystal's structure and ground state.", "Learned potentials relaxed some other structures of this formula and put them higher, and DFT didn't calculate them, so one may still be lower."]}, "run_times": {"this_property": ["Our DFT code, r²SCAN single point with electric field gradients (28 atoms, 75 k-points): 21 s on 16 vCPUs (AMD EPYC).", "Our DFT code, r²SCAN single point (28 atoms, 75 k-points): 47 s on 16 vCPUs (AMD EPYC).", "Together these used 18 vCPU-minutes."]}}